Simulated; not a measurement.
{"title": "Selective deposition: a molecule's loss from a full layer of SiMe₂Cl₂ [dichlorodimethylsilane] on amorphous SiO₂ with 4.1 OH per nm², by H₂ [hydrogen]", "notation": "A star marks what is bound to the surface. Where an atom or a bond is called the face's, it may be the layer's.", "scope": "Only a few sorts of loss were searched, and “the by-product” is whatever leaves the layer. No other isomer of what leaves was searched.", "series": [{"series": "Selective deposition: a molecule's loss from a layer of SiMe₂Cl₂ [dichlorodimethylsilane] on each surface, by H₂ [hydrogen]", "what_changes": "the surface"}, {"series": "Selective deposition: a molecule's loss from a layer of each inhibitor on amorphous SiO₂ with 4.1 OH per nm², by H₂ [hydrogen]", "what_changes": "the inhibitor"}, {"series": "Selective deposition: a molecule's loss from a layer of SiMe₂Cl₂ [dichlorodimethylsilane] on amorphous SiO₂ with 4.1 OH per nm², by each co-reactant", "what_changes": "the co-reactant"}], "method": {"slab": "The slab was cut from a glass that the learned potential PET-MAD-S 1.6 quenched from the melt, and that r²SCAN+rVV10 relaxed to zero stress. Its lower part is held, and the cut bonds there are capped with H or OH. That potential chose which silanols to condense, and annealed the top, and r²SCAN+rVV10 then chose among several forms. It carries a layer of SiC₂H₆Cl from SiMe₂Cl₂, held by Si–O bonds, in place of some of the face's H (SiMe₂Cl₂ + H* → SiC₂H₆Cl* + HCl), with 4 in the cell, or 2.8 per nm². Learned potentials proposed that packing, and it's full by our own criterion. For each sort of loss up to three molecules were tried, from the half that the potential finds better held (or the nearest pairs, for a disulfide), and the easiest is given. A weaker one may go sooner, and the last ones later. For this record DFT relaxed all but the 34 held atoms of the slab's 137 (Si₃₃C₈H₃₂O₆₀Cl₄), in a periodic cell of 12.05 by 12.04 Å at 91° (1.45 nm²) that is 30 Å high.", "dft": "Plane-wave PAW DFT, with a cutoff of 540 eV (around which the plane waves fade out), the Γ point alone, Gaussian smearing of 0.01 eV and a dipole correction. Each gas is one molecule in a box, at the same cutoff. Structures were converged on r²SCAN+rVV10's own forces, to 0.03 eV/Å unless a doubt says otherwise, by our optimiser, in which a learned potential only chooses the next point. Each energy is then a single point with a search for lower electronic states, magnetic ones included. The values in HSE06-D3(BJ), optB88-vdW, rev-vdW-DF2 and ωB97M-V are such single points on r²SCAN+rVV10's structures, and not those methods' own minima or saddles.", "search_for_poses": "The bound state is the lowest unreacted one that the searches for reactions met, so only places near the reacting sites were tried.", "search_for_reactions": "The sorts of reaction were chosen by rule, from the molecule's groups and the face's sites. Each was searched with the potential PET-MAD (PET-MAD-S 1.6, learned from r²SCAN without spin), with D3(BJ) added, from many docked starts at a few sites of each kind, by climbing from half-made bonds and by driving them. DFT followed the likeliest paths of the likeliest sorts, going by their tops and by how firmly their products are held. A product is its own path's, and a lower one may lie at another site. A saddle has a negative curvature in DFT, and was followed down on both sides. No barrier was searched for between the gas, the bound state and a path's own start. A lower path, or another reaction altogether, may exist.", "warnings": "The optimiser's points go through the program's interface for dynamics, which can warn of a trajectory's energy whenever the search jumps to an unrelated structure. A real change of electronic state at a given structure shows against its single point, and is then listed as a doubt.", "states": "All of these are r²SCAN+rVV10's, unless a key names another method. An atom's number is its place in the cell, and a bonded neighbour is any atom within about 1.3 times the sum of the covalent radii, which at a saddle can be a mere contact. Energies count from the surface before the step, with any arriving gas far away. An imaginary wavenumber is from DFT's curvature along a direction that the optimiser's model gave, so its size is a lower limit. A slab's gap and edges are those of the whole thin slab at its k-points, surface states and underside included, so they aren't the material's own. Where a molecule has no bound empty level, its LUMO is a state of its box. The dipole is the whole cell's, and is positive where its positive end is on top. Lists of vibrations hold the other atoms still, and so can give a smaller imaginary one. Positions are those of the molecule and the atoms that hold it, with the vacuum along +z."}, "known_errors": ["This method's transition states missed our check against measurements: r²SCAN+rVV10 put 18 of 19, mostly of small molecules on silicon and metals, lower against the gas than experiments do, and was off by 0.38 eV on average (76% of their mean size, or 3.7 decades in a rate at 250 °C), and rev-vdW-DF2 by 0.30 eV (59%). A second check judged r²SCAN+rVV10's mean errors by pass marks that we fixed beforehand. Its measurements are mostly of small molecules, and its desorptions mostly of weakly bound ones, near 200 K. The 55 free-energy barriers to desorption from metals were 22% off, mostly too high, which passes, but is no better than guessing one value for all (rev-vdW-DF2 was 30% off, mostly too low, and misses). Without Au and Ag r²SCAN+rVV10's error is 32%, which would miss. The 31 on bare oxides and graphite were 18% off, which passes (rev-vdW-DF2 was 29% off, and misses). The 20 prefactors of desorption were 1.5 decades off, mostly too high, which only just passes, but is no better than guessing one value for all. The 16 free-energy barriers to a first reaction on metals were 26% off, mostly too low, which misses (rev-vdW-DF2 was 26% off, mostly too low, and misses). The 14 free-energy barriers to a layer's decomposition on metals were 51% off, mostly too high, which misses, and is no better than guessing one value for all (rev-vdW-DF2 was 50% off, and misses). The worst was four times too high, in a perfect layer that left its fragments no free site, and 3 more layers gave no value. The 10 chances that a precursor reacts at a collision were 4.2 decades off, too high in 8, which misses, and is no better than guessing one value for all (rev-vdW-DF2 was 4.0 decades off, too high in 8, and misses). About half of those references are our estimates from the dose that saturates a face, whereas the calculation is for its best site. The 12 chances that H₂ or CH₄ reacts at a collision with a metal were 1.6 decades off, too high in 12, which passes (rev-vdW-DF2 was 1.0 decades off, too high in 10, and passes). The 43 full layers' densities were 27% off, which misses. On metals the outcome was right for 42 of 43 molecules that react on heating, and 18 of 27 that leave whole, which misses. Another 5 of its slowest cases hadn't ended. No rate was checked for a precursor of Mo, Ru or Hf, on a native oxide, or for any precursor on a layer.", "Outside the rates, energies are electronic ones, extrapolated to no smearing, with no zero-point, thermal or entropy terms and no spin–orbit coupling. They hold for this slab and coverage, and the slab's size wasn't varied for this case.", "The layer is one small, perfect patch, and its neighbours' rearranging adds noise to every energy. A molecule beside a gap, a step or an earlier loss may go much sooner. One that has made further bonds to the face or to its neighbours, which this layer leaves out, may go much later.", "These are calculated steps on ideal slabs, and no forecast of whether or where a film grows, even where the methods agree. A rule that we built on such steps called 22 of 50 published cases of selective deposition rightly (44%), where always saying “no selectivity” gets 25.", "The SiO₂ slab isn't in its lowest form. The values here count from the slab as it was prepared, unless they say otherwise."], "doubts": ["This is one patch of 1.5 nm² of one glass, whose sites differ from each other and from other patches'. It has strained small rings, and hollows about 5 Å deep.", "Some of these results are doubtful; see the notes after them."], "binding": {"value": {"quantity": "adsorption energy, which is negative where it binds. With its sign turned it's the barrier to desorption, if none lies in the way of adsorption", "eV": {"r²SCAN+rVV10": -0.06, "HSE06-D3(BJ)": -0.09, "optB88-vdW": -0.11, "rev-vdW-DF2": -0.08, "ωB97M-V": -0.09}, "agreement": "The slab's 5 methods with dispersion agree on the sign, and span 0.05 eV, about a value near zero."}, "held_by": "no bond or hydrogen bond, going by distances", "shortest_distances_Å": {"its H to the face's Cl": 3.0}, "states": {"the surface alone": {"bonded_neighbours_Å": {"Cl107": "Si98 2.08", "H115": "C113 1.09"}, "bader_charges_e": {"Cl107": -0.8, "H115": 0.03}, "gap_eV": {"r²SCAN+rVV10": 5.9, "HSE06-D3(BJ)": 6.75}, "band_edges_from_the_vacuum_eV": {"r²SCAN+rVV10": {"highest_filled": -7.09, "lowest_empty": -1.19}, "HSE06-D3(BJ)": {"highest_filled": -7.71, "lowest_empty": -0.96}}, "dipole_e_Å": 0.11}, "the free molecule": {"bonded_neighbours_Å": {"H138": "H139 0.74", "H139": "H138 0.74"}, "bader_charges_e": {"H138": 0.0, "H139": 0.0}, "homo_lumo_gap_eV": {"r²SCAN+rVV10": 10.91, "HSE06-D3(BJ)": 11.49}}, "the bound molecule": {"bonded_neighbours_Å": {"Cl107": "Si98 2.09", "H115": "C113 1.09", "H138": "H139 0.74", "H139": "H138 0.74"}, "bader_charges_e": {"Cl107": -0.8, "H115": 0.04, "H138": -0.02, "H139": 0.02, "sum over the atoms from the gas": 0.0}, "gap_eV": {"r²SCAN+rVV10": 5.92, "HSE06-D3(BJ)": 6.79}, "dipole_e_Å": 0.12}}, "vibrations": {"method": "r²SCAN+rVV10, harmonic, with imaginary wavenumbers written as negative", "moving_atoms": "H2", "zero_point_energy_less_the_reactants_eV": 0.05, "wavenumbers_per_cm": [4377, 268, 231, 192, 116, 70]}, "positions_Å": "Si98 5.68 5.63 15.86; Cl107 4.95 7.57 15.62; C113 -0.67 6.75 18.27; H115 0.09 7.48 18.03; H138 2.56 7.97 18.35; H139 2.79 8.02 17.65"}, "reactions": [{"sort": "the group's removal with the co-reactant", "equation": "C₂H₆ClSi* + H₂ → C₂H₇ClSi + H*", "reacting_bonds": {"where_the_path's_search_began": "with its hydrogen going to an O atom bonded to two Si, for the first molecule that was tried", "bonds_to_form": ["Si108–H138", "H139–O97"], "bonds_to_break": ["H138–H139", "Si108–O97"]}, "outcome": "One saddle was found on the path.", "values": [{"quantity": "barrier, from the bound molecule to the highest saddle", "eV": {"r²SCAN+rVV10": 2.52, "HSE06-D3(BJ)": 2.55, "optB88-vdW": 2.59, "rev-vdW-DF2": 2.49, "ωB97M-V": 2.69}, "agreement": "The slab's 5 methods with dispersion span 0.20 eV, or 8% of r²SCAN+rVV10's value."}, {"quantity": "energy of the highest saddle, from the reactants apart", "eV": {"r²SCAN+rVV10": 2.45, "HSE06-D3(BJ)": 2.46, "optB88-vdW": 2.49, "rev-vdW-DF2": 2.42, "ωB97M-V": 2.6}, "agreement": "The slab's 5 methods with dispersion agree on the sign, and span 0.18 eV, or 7% of r²SCAN+rVV10's value."}, {"quantity": "reaction energy with all the products on the surface, from the reactants apart", "eV": {"r²SCAN+rVV10": 0.96, "HSE06-D3(BJ)": 0.89, "optB88-vdW": 0.97, "rev-vdW-DF2": 0.92, "ωB97M-V": 0.94}, "agreement": "The slab's 5 methods with dispersion agree on the sign, and span 0.08 eV, or 8% of r²SCAN+rVV10's value."}, {"quantity": "reaction energy with the by-product in the gas, from the reactants apart", "eV": {"r²SCAN+rVV10": 1.37, "HSE06-D3(BJ)": 1.34, "optB88-vdW": 1.5, "rev-vdW-DF2": 1.26, "ωB97M-V": 1.42}, "agreement": "The slab's 5 methods with dispersion agree on the sign, and span 0.24 eV, or 18% of r²SCAN+rVV10's value."}, {"quantity": "desorption energy of the by-product, which includes the surface's relaxation afterwards, with no barrier searched for", "eV": {"r²SCAN+rVV10": 0.42, "HSE06-D3(BJ)": 0.45, "optB88-vdW": 0.53, "rev-vdW-DF2": 0.34, "ωB97M-V": 0.48}, "agreement": "The slab's 5 methods with dispersion agree on the sign, and span 0.19 eV, or 45% of r²SCAN+rVV10's value."}], "states": [{"state": "the path's start", "is": "a minimum", "energy_eV": 0.01, "lengths_Å": {"Si108–H138": 3.87, "H139–O97": 2.5, "H138–H139": 0.74, "Si108–O97": 1.63}}, {"state": "the saddle", "is": "a saddle", "energy_eV": 2.45, "lengths_Å": {"Si108–H138": 1.65, "H139–O97": 1.23, "H138–H139": 1.0, "Si108–O97": 1.93}, "angles_deg": {"H139–H138–Si108": 81, "O97–Si108–H138": 72, "H138–H139–O97": 142, "Si108–O97–H139": 64}, "imaginary_wavenumber_per_cm": 1166, "bonded_neighbours_Å": {"O97": "H139 1.23, Si79 1.63, Si108 1.93", "Si108": "H138 1.65, H139 1.79, C109 1.85, C113 1.86, O97 1.93, Cl117 2.18", "H138": "H139 1.00, Si108 1.65", "H139": "H138 1.00, O97 1.23, Si108 1.79"}, "bader_charges_e": {"O97": -1.55, "Si108": 2.97, "H138": -0.53, "H139": 0.46}, "gap_eV": {"r²SCAN+rVV10": 5.61, "HSE06-D3(BJ)": 6.46}, "dipole_e_Å": -0.23}, {"state": "the path's end", "is": "a minimum", "energy_eV": 0.96, "lengths_Å": {"Si108–H138": 1.48, "H139–O97": 0.97, "H138–H139": 2.41, "Si108–O97": 3.75}, "bonded_neighbours_Å": {"O97": "H139 0.97, Si79 1.62", "Si108": "H138 1.48, C113 1.85, C109 1.86, Cl117 2.09", "H138": "Si108 1.48", "H139": "O97 0.97"}, "bader_charges_e": {"O97": -1.45, "Si108": 2.91, "H138": -0.69, "H139": 0.62}, "gap_eV": {"r²SCAN+rVV10": 5.79, "HSE06-D3(BJ)": 6.64}, "dipole_e_Å": -0.07}, {"state": "the surface after the step", "is": "a minimum", "lengths_Å": {"H139–O97": 0.97}, "bonded_neighbours_Å": {"O97": "H139 0.97, Si79 1.62", "H139": "O97 0.97"}, "bader_charges_e": {"O97": -1.45, "H139": 0.62}, "gap_eV": {"r²SCAN+rVV10": 5.82, "HSE06-D3(BJ)": 6.66}, "band_edges_from_the_vacuum_eV": {"r²SCAN+rVV10": {"highest_filled": -7.19, "lowest_empty": -1.37}, "HSE06-D3(BJ)": {"highest_filled": -7.81, "lowest_empty": -1.14}}, "dipole_e_Å": -0.08}, {"state": "the leaving gas", "is": "a molecule of SiC₂H₇Cl", "lengths_Å": {"Si108–H138": 1.48}, "bonded_neighbours_Å": {"Si108": "H138 1.48, C113 1.86, C109 1.86, Cl117 2.07", "H138": "Si108 1.48"}, "bader_charges_e": {"Si108": 2.92, "H138": -0.7}, "homo_lumo_gap_eV": {"r²SCAN+rVV10": 7.34, "HSE06-D3(BJ)": 7.61}}], "vibrations_at_its_top": {"method": "r²SCAN+rVV10, harmonic, with imaginary wavenumbers written as negative", "moving_atoms": "C2H8ClOSi", "zero_point_energy_less_the_reactants_eV": 0.13, "wavenumbers_per_cm": [3132, 3126, 3107, 3106, 3023, 3021, 2013, 1834, 1458, 1452, 1445, 1444, 1285, 1278, 1255, 1142, 866, 850, 815, 797, 760, 709, 672, 530, 459, 385, 341, 304, 243, 240, 236, 213, 193, 131, 103, 82, 66, 47, -1156]}, "positions_Å": {"the saddle": "Si79 11.25 6.50 14.83; O97 11.71 5.29 15.82; Si108 11.07 4.62 17.51; C109 12.72 4.39 18.32; H110 13.25 5.35 18.25; H111 12.62 4.13 19.38; H112 13.33 3.64 17.83; C113 10.24 6.21 17.99; H114 9.25 6.30 17.53; H115 10.84 7.08 17.71; H116 10.09 6.20 19.07; Cl117 9.58 3.35 18.49; H138 10.98 3.39 16.41; H139 11.31 4.12 15.81", "the surface after the step": "Si79 11.25 6.50 14.88; O97 11.67 5.28 15.85; H139 11.18 4.47 15.67"}}], "rates": {"about": "Rates are by transition-state theory, from each named method's energies on r²SCAN+rVV10's structures, with a value for each temperature. The spread is the range of the methods' logarithms. rev-vdW-DF2 and optB88-vdW are close kin, so their agreement shows little. Gases are ideal, with their translation, rigid rotation, symmetry number and spin. Calculated vibrations are r²SCAN+rVV10's harmonic ones, of the whole molecule and of the surface's light atoms that it engages. A small imaginary one counts as real, and any under 50 cm⁻¹ is raised to that. Every site is taken to cover 0.2 nm², to match the calculated one, to ignore its neighbours and to trap each molecule that strikes it while it's empty. Desorption follows from that by detailed balance. “At once” marks a constant over kT/h, about 10¹³ s⁻¹, where this theory fails and no spread is given. A reaction's rate is how fast an unreacted site is converted for good, if that were its only reaction. A layer's group that leaves as a molecule counts as lost only once it's in the gas. The rate includes the wait for a molecule, so it can't exceed the collisions, and methods that all reach that limit may still differ on the barrier. Tunnelling, other conformers and a weakly bound molecule's free gliding are left out, so the spread isn't the whole error. These are single steps on an ideal face, and not rates of growth.", "celsius": [150, 250, 350, 450], "gas_pressure_Pa": 10, "log10_collisions_with_a_site_per_second": [5.3, 5.2, 5.2, 5.1], "the_whole_molecule": {"vibrations": "calculated", "entropy_of_adsorption_J_per_mol_K_at_250_C_and_1_bar": -70, "desorption": {"log10_prefactor_per_second_at_250_C": 12.6, "arrhenius_activation_energy_eV_at_250_C": {"optB88-vdW": 0.01}, "log10_rate_constant_per_second": {"r²SCAN+rVV10": ["at once", 12.9, 12.9, 12.8], "rev-vdW-DF2": [12.8, 12.8, 12.8, 12.7], "optB88-vdW": [12.4, 12.5, 12.5, 12.5], "HSE06-D3(BJ)": [12.7, 12.7, 12.7, 12.6], "ωB97M-V": [12.7, 12.7, 12.7, 12.6], "spread": [null, 0.4, 0.4, 0.3]}}, "log10_share_of_sites_taken_if_it_did_not_react": {"r²SCAN+rVV10": [-7.7, -7.7, -7.7, -7.7], "rev-vdW-DF2": [-7.6, -7.6, -7.6, -7.6], "optB88-vdW": [-7.2, -7.3, -7.3, -7.4], "HSE06-D3(BJ)": [-7.4, -7.5, -7.5, -7.5], "ωB97M-V": [-7.4, -7.5, -7.5, -7.5], "spread": [0.5, 0.4, 0.4, 0.3]}}, "reactions": [{"equation": "C₂H₆ClSi* + H₂ → C₂H₇ClSi + H*", "vibrations": "calculated", "over_its_transition_state_from_the_bound_molecule": {"log10_prefactor_per_second_at_250_C": 9.9, "arrhenius_activation_energy_eV_at_250_C": {"r²SCAN+rVV10": 2.51, "rev-vdW-DF2": 2.48, "optB88-vdW": 2.58, "HSE06-D3(BJ)": 2.54, "ωB97M-V": 2.68}, "log10_rate_constant_per_second": {"r²SCAN+rVV10": [-20.0, -14.3, -10.4, -7.6], "rev-vdW-DF2": [-19.7, -14.0, -10.2, -7.4], "optB88-vdW": [-20.9, -15.0, -11.0, -8.1], "HSE06-D3(BJ)": [-20.4, -14.6, -10.7, -7.8], "ωB97M-V": [-22.0, -15.9, -11.8, -8.8], "spread": [2.3, 1.9, 1.6, 1.4]}}, "log10_reverse_rate_constant_per_second": {"r²SCAN+rVV10": [-5.3, -2.1, 0.0, 1.6], "rev-vdW-DF2": [-5.3, -2.1, 0.0, 1.6], "optB88-vdW": [-5.6, -2.3, -0.1, 1.4], "HSE06-D3(BJ)": [-6.2, -2.8, -0.6, 1.1], "ωB97M-V": [-7.3, -3.7, -1.3, 0.5], "spread": [2.0, 1.6, 1.3, 1.1]}, "desorption_of_its_by_product": {"log10_rate_constant_per_second": {"r²SCAN+rVV10": [12.9, "at once", "at once", "at once"], "rev-vdW-DF2": ["at once", "at once", "at once", "at once"], "optB88-vdW": [11.6, 12.6, "at once", "at once"], "HSE06-D3(BJ)": [12.5, "at once", "at once", "at once"], "ωB97M-V": [12.2, 13.0, "at once", "at once"]}}, "log10_chance_that_a_colliding_molecule_reacts_before_it_leaves": {"r²SCAN+rVV10": [-33.0, -27.2, -23.3, -20.4], "rev-vdW-DF2": [-32.5, -26.8, -23.0, -20.2], "optB88-vdW": [-33.3, -27.5, -23.5, -20.6], "HSE06-D3(BJ)": [-33.0, -27.3, -23.3, -20.5], "ωB97M-V": [-34.7, -28.6, -24.4, -21.4], "spread": [2.2, 1.8, 1.4, 1.2]}, "log10_rate_per_site_per_second": {"r²SCAN+rVV10": [-27.7, -22.0, -18.1, -15.3], "rev-vdW-DF2": [-27.2, -21.6, -17.8, -15.0], "optB88-vdW": [-28.1, -22.3, -18.3, -15.5], "HSE06-D3(BJ)": [-27.8, -22.0, -18.1, -15.3], "ωB97M-V": [-29.4, -23.4, -19.3, -16.3], "spread": [2.2, 1.8, 1.5, 1.3]}}]}, "notes_on_the_results": {"doubts": ["The layer is crowded, in that its weakest molecule gains 0.3 eV less than a lone one in r²SCAN+rVV10. Any one molecule's loss can relieve that, so a fast loss may only thin the layer."]}, "run_times": ["r²SCAN+rVV10 relaxation, with the learned potential PET-MAD choosing the steps, 5 runs (128 to 139 atoms): 59 to 110 s each on 16 vCPUs (AMD EPYC, Intel Xeon).", "r²SCAN+rVV10 single point, with a search for lower electronic states, 8 runs (128 to 139 atoms): 56 to 149 s each on 16 vCPUs (AMD EPYC, Intel Xeon).", "r²SCAN+rVV10 relaxation of a molecule in the DFT code, with the learned potential PET-MAD choosing the steps, 2 runs (2 to 11 atoms): 13 to 38 s each on 8 vCPUs (AMD EPYC, Intel Xeon).", "r²SCAN+rVV10 single point of a molecule in the DFT code, with a search for lower electronic states, 2 runs (2 to 11 atoms): 18 to 26 s each on 8 vCPUs (AMD EPYC).", "search for the step's paths with the learned potential PET-MAD and D3(BJ) (139 atoms): 2,760 s on 32 vCPUs (AMD EPYC).", "r²SCAN+rVV10 search for saddles and their ends in the DFT code, with the learned potential PET-MAD choosing the steps (139 atoms): 723 s on 16 vCPUs (AMD EPYC).", "anneals by molecular dynamics, and relaxations with a learned potential, and not DFT (128 atoms): 39 s on one shared H100.", "rev-vdW-DF2 single point of a molecule in the DFT code, with a search for lower electronic states, 2 runs (2 to 11 atoms): 10 to 34 s each on 8 vCPUs (AMD EPYC).", "optB88-vdW single point of a molecule in the DFT code, with a search for lower electronic states, 2 runs (2 to 11 atoms): 10 to 36 s each on 8 vCPUs (AMD EPYC).", "HSE06-D3(BJ) single point of a molecule in the DFT code, with a search for lower electronic states, 2 runs (2 to 11 atoms): 9 to 43 s each on 8 vCPUs (AMD EPYC).", "ωB97M-V single point of a molecule in the DFT code, with a search for lower electronic states, 2 runs (2 to 11 atoms): 25 to 85 s each on 8 vCPUs (AMD EPYC).", "rev-vdW-DF2 single point, with a search for lower electronic states (137 atoms): 44 s on 16 vCPUs (AMD EPYC).", "optB88-vdW single point, with a search for lower electronic states (137 atoms): 111 s on 16 vCPUs (Intel Xeon).", "HSE06-D3(BJ) single point, with a search for lower electronic states (137 atoms): 445 s on 16 vCPUs (Intel Xeon).", "ωB97M-V single point, with a search for lower electronic states (137 atoms): 1,572 s on 16 vCPUs (Intel Xeon).", "rev-vdW-DF2 single points on 4 structures in the DFT code, with a search for lower electronic states (139 atoms): 148 s on 16 vCPUs (AMD EPYC).", "optB88-vdW single points on 4 structures in the DFT code, with a search for lower electronic states (139 atoms): 178 s on 16 vCPUs (AMD EPYC).", "HSE06-D3(BJ) single points on 4 structures in the DFT code, with a search for lower electronic states (139 atoms): 2,006 s on 16 vCPUs (Intel Xeon).", "ωB97M-V single points on 4 structures in the DFT code, with a search for lower electronic states (139 atoms): 1,991 s on 16 vCPUs (AMD EPYC).", "r²SCAN+rVV10 force constants by finite differences in the DFT code, 6 runs (128 to 139 atoms): 111 to 1,884 s each on 16 vCPUs (AMD EPYC, Intel Xeon).", "r²SCAN+rVV10 force constants by finite differences in the DFT code, 2 runs (2 to 11 atoms): 25 to 391 s each on 8 vCPUs (AMD EPYC, Intel Xeon)."]}